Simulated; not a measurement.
{"formula": "In3VO7", "space_group": "Cmcm", "property": "large polarons", "method": {"name": "r²SCAN, by Fröhlich's model and Feynman's solution of it, from the band masses, the Born charges and the vibrations at Γ", "program": "dft", "known_error": "In our tests on six simple semiconductors and halides, the electrons' coupling lay within 20% of the value that follows from measurements in five (listed by Devreese, arXiv:cond-mat/0004497) and was half of it in CuCl (whose measured phonon we took from memory), and holes, edges of d or f bands and compounds of Pb, Bi or Po weren't tested."}, "notes": ["The remaining notes are on the crystal's structure and ground state.", "The gap in r²SCAN is typically 20 to 30% too narrow, by our tests."], "caution": "Some of these results are doubtful; see the notes after them.", "values": {"electron_frohlich_coupling": null, "electron_polaron_binding_meV": null, "electron_polaron_mass_m_e": null, "hole_frohlich_coupling": null, "hole_polaron_binding_meV": null, "hole_polaron_mass_m_e": null, "mean_longitudinal_polar_phonon_meV": null}, "structure": {"cell": {"a": 10.263, "b": 7.384, "c": 6.953}, "sites": [["In", "4c", 0, 0.4403, 0.25], ["In", "8d", 0.25, 0.25, 0], ["V", "4c", 0, 0.9779, 0.25], ["O", "4a", 0, 0, 0], ["O", "8e", 0.3652, 0, 0], ["O", "8g", 0.1268, 0.1952, 0.25], ["O", "8g", 0.1326, 0.8257, 0.25]], "relaxed_in": "r²SCAN", "starting_structure": "a calculated one from the Alexandria database"}, "ground_state": {"method": "r²SCAN", "program": "dft", "energy_above_hull_meV_per_atom": 66, "magnetic_order": "none"}, "notes_on_the_results": {"notes": ["A vibration at Γ is imaginary, at 270i cm⁻¹, so the crystal would distort. That vibration's kinetic energy is 80% V and 18% O. The model can't be solved with that vibration. ε∞, which doesn't depend on the vibrations, is 6.09."]}, "run_times": {"this_property": ["r²SCAN DFPT Γ-point phonons, permittivity and Born charges with their ground state (22 atoms, 60 k-points, further k-points of its own for the field's response): 2.0 min on 16 vCPUs (AMD EPYC).", "r²SCAN single point with band energies, 2 runs (22 atoms, 36 k-points): 10 s (bands at 56 k-points) and 14 s (bands at 106 k-points) on 16 vCPUs (AMD EPYC).", "r²SCAN single point with band energies, 6 runs (22 atoms, 36 k-points): from 9 s (bands at 1 k-point) to 12 s (bands at 10 k-points) on 4 vCPUs (AMD EPYC), summing to 63 s.", "Together these used 42 vCPU-minutes."]}}